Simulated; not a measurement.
{"formula": "Hf2TeS6", "space_group": "C2/m", "property": "Bader charges", "method": {"name": "r²SCAN+rVV10, with Bader's analysis of the density", "program": "our DFT code", "known_error": "In our tests on over 100 crystals, our DFT code's and VASP's mean charges of an element differed by 0.01 e in the median, and by about 0.3 e at most, in perchlorates, where our DFT code's match a calculation with all the electrons."}, "notes": ["Sites are numbered by element in the order of the structure's list, and are given only where an element's atoms differ by 0.05 e or more.", "A Bader charge is not an oxidation state: in a salt it's usually smaller, and in an alloy it also counts how the atoms share the space.", "Our own script averages the atoms' charges, and gives any maximum of the density on a bond between two like atoms of a non-metal or metalloid to those atoms.", "The values leave out spin–orbit coupling.", "The remaining notes are on the crystal's structure and ground state.", "The gap in r²SCAN+rVV10 is typically 20 to 30% too narrow, by our tests."], "structure": {"cell": {"a": 16.123, "b": 3.676, "c": 7.354, "beta": 102.36}, "sites": [["Hf", "4i", 0.3307, 0, 0.6625], ["Te", "2a", 0, 0, 0], ["S", "4i", 0.1673, 0, 0.0951], ["S", "4i", 0.1698, 0, 0.5785], ["S", "4i", 0.4932, 0, 0.7389]], "relaxed_in": "r²SCAN+rVV10", "starting_structure": "a calculated one from the Alexandria database"}, "values": {"mean_charges_e": {"Hf": 2.24, "Te": 1.32, "S": -0.97}, "charges_of_unlike_sites_e": {"S1": -0.97, "S2": -1.14, "S3": -0.79}, "mean_basin_volumes_Å3": {"Hf": 12.2, "Te": 18.7, "S": 28.3}}, "ground_state": {"method": "r²SCAN+rVV10", "program": "our DFT code", "energy_above_hull_meV_per_atom": 71, "magnetic_order": "none"}, "run_times": {"this_property": ["Our DFT code, r²SCAN+rVV10 single point with Bader charges (9 atoms, 200 k-points): 22 s on 4 vCPUs (AMD EPYC)."]}}